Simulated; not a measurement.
{"formula": "LiCa7Ge3H3", "space_group": "Pnma", "property": "point defect", "of": {"defect": "interstitial Li"}, "method": {"name": "r²SCAN supercell at one k-point, searched from several starting structures in PBEsol, corrected for its size, and set against HSE06's band edges", "program": "VASP 6.6.1, with our DFT code for the band edges and the permittivity, and pydefect 0.10.1 for the correction"}, "notes": ["Charges from +1 to −1 were calculated, in a supercell of 112 atoms whose images lie 13.1 Å apart. There, at one mean-value k-point, away from Γ, VASP relaxed six defect structures with PBEsol, and then, with r²SCAN, the best at each charge that the defect held. A relaxation stops, often at its first step in the second functional, once it is predicted to gain under 4 meV more in the first or 8 meV in the second, and that gain is counted. One that runs out of steps may have up to 50 meV left. The size correction (after Kumagai and Oba) uses a static permittivity of 21 to 31 by axis.", "H₂ is taken as no richer than at 1000 K and 1 bar, and all else is at 0 K.", "Only its likeliest places were calculated, so a lower one may have been missed. Only the nearest neighbours are listed, so longer bonds may be left out."], "structure": {"cell": {"a": 9.822, "b": 13.714, "c": 8.727}, "sites": [["Li", "4c", 0.135, 0.25, 0.2443], ["Ca", "4c", 0.3838, 0.25, 0.8047], ["Ca", "8d", 0.0892, 0.1101, 0.945], ["Ca", "8d", 0.1135, 0.6105, 0.6698], ["Ca", "8d", 0.1847, 0.119, 0.5457], ["Ge", "4c", 0.3929, 0.25, 0.4235], ["Ge", "8d", 0.1317, 0.5251, 0.2875], ["H", "4c", 0.0234, 0.25, 0.4597], ["H", "4c", 0.1334, 0.25, 0.748], ["H", "4c", 0.2479, 0.25, 0.0408]], "relaxed_in": "r²SCAN", "starting_structure": "a calculated one from the Materials Project"}, "values": {"host_band_gap_eV": 1.24, "stable_charges": [1, 0], "transition_levels": [{"charges": "+1/0", "above_valence_band_eV": 1.23, "below_conduction_band_eV": 0.01, "kind": "shallow donor"}], "formation_energy_with_fermi_level_at_valence_band_top_eV": {"+1": 0.25, "0": 1.48}, "formation_energy_with_fermi_level_in_mid_gap_eV": 0.87, "growth_for_these_energies": {"favours_the_defect": "most", "chemical_potentials_from_elements_at_0_K_eV": {"Li": 0.0}, "in_equilibrium_with": ["elemental Li"]}, "opposite_growth": {"chemical_potentials_from_elements_at_0_K_eV": {"Li": -0.3}, "in_equilibrium_with": ["H₂ gas at 1000 K and 1 bar", "solid Ca₂Ge from the Materials Project", "solid CaH₂ from the Materials Project"], "adds_to_formation_energy_eV": 0.3}}, "ground_state": {"method": "r²SCAN", "program": "our DFT code", "energy_above_hull_meV_per_atom": 0, "magnetic_order": "none"}, "notes_on_the_results": {"notes": ["Aligned by the mean electrostatic potential, HSE06's valence-band top lies 0.16 eV below r²SCAN's, and its conduction-band bottom 0.10 eV above r²SCAN's, whose gap is 0.99 eV with the supercell's settings. Unless it is said below, a deep level stays put while those edges move, so its depth changes by that edge's shift.", "The level (+1/0) is shallow: no deeper state of its electron was found by a search that began in PBEsol, and a hydrogen-like model with a calculated band mass of 0.55 free-electron masses binds it by roughly 0.012 eV.", "At a charge of +1, it has 3 Ge at 2.58 to 2.92 Å and 4 Ca at 2.59 to 2.77 Å.", "The remaining notes are on the crystal's structure and ground state.", "At its size, the gap in r²SCAN is typically 20 to 40% too narrow, by our tests, and can be under half the real one."], "on_the_method": {"known_error": "This sort of defect wasn't checked systematically, but donors' levels deeper than 0.1 eV were 0.4 eV from measured ones on average, and anion vacancies' 0.6 eV; formation energies were 0.5 eV off for Schottky and Frenkel pairs, nearly all in halides, and a like calculation of neutral oxygen vacancies was 0.8 eV off."}}, "run_times": {"this_property": ["Our DFT code, r²SCAN single point (56 atoms, 8 k-points): 48 s on 4 vCPUs (Intel Xeon).", "Our DFT code, HSE06 single point with band energies (56 atoms, 4 k-points, bands at 1 k-point): 3.8 min on 32 vCPUs (Intel Xeon).", "Our DFT code, r²SCAN single point with band energies (56 atoms, 24 k-points, bands at 4 k-points): 18 s on 16 vCPUs (AMD EPYC).", "Our DFT code, r²SCAN DFPT Γ-point phonons, permittivity and Born charges with their ground state (56 atoms, 24 k-points, further k-points of its own for the field's response): 9.5 min on 16 vCPUs (AMD EPYC).", "pydefect, finite-size charge corrections, 6 runs: 2 s each on 4 vCPUs (AMD EPYC), summing to 12 s.", "Its runs, timed or not, include those on the perfect crystal, and any on an element, but not those behind its hull of competing phases."]}}